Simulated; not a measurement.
{"formula": "Tm5Ir4Si10", "space_group": "P4/mbm", "property": "plasma frequency and Fermi velocity", "method": {"name": "r²SCAN", "program": "Our DFT code and BoltzTraP2 26.3.1", "known_error": "In our tests on 28 metals, its plasma frequencies missed the measured ones by 13% in the median and were mostly too high, most of all in the magnets Fe and FeSn, at 1.7 and 2.6 times the measured."}, "notes": ["BoltzTraP2 interpolated the bands from 106 irreducible k-points. The sums over the Fermi surface are at 300 K, without spin–orbit coupling. The plasma frequency is Drude's, unscreened. All electrons are taken to have one mean free path λ, which isn't calculated. Correlations that make electrons heavier are left out.", "The remaining notes are on the crystal's structure and ground state.", "Tm is calculated as trivalent, with its 4f electrons held in the core, so their moment and levels are left out. Its PAW file is pslibrary's, regenerated with an added f projector that was set by agreement with VASP.", "The ground state's values with spin–orbit coupling are our DFT code's without it, plus the changes that VASP finds in r²SCAN, since our DFT code can't add it with our PAW files that hold 4f electrons in the core."], "values": {"plasma_frequency_eV": 2.91, "rms_fermi_velocity_1e5_m_per_s": 4.03, "resistivity_times_mean_free_path_1e-16_ohm_m2": 25.0, "lowest_plasma_frequency_eV": 1.97, "highest_plasma_frequency_eV": 4.2, "resistivity_times_mean_free_path_along_best_axis_1e-16_ohm_m2": 12.8, "resistivity_times_mean_free_path_along_worst_axis_1e-16_ohm_m2": 47.4}, "structure": {"cell": {"a": 12.52, "c": 4.206}, "sites": [["Tm", "2a", 0, 0, 0], ["Tm", "4h", 0.115, 0.615, 0.5], ["Tm", "4h", 0.3256, 0.8256, 0.5], ["Ir", "8i", 0.0198, 0.2449, 0], ["Si", "4g", 0.4337, 0.9337, 0], ["Si", "8i", 0.1645, 0.7987, 0], ["Si", "8j", 0.0033, 0.1557, 0.5]], "relaxed_in": "r²SCAN", "starting_structure": "a calculated one from the Materials Project"}, "ground_state": {"method": "r²SCAN", "program": "our DFT code", "energy_above_hull_meV_per_atom": 6, "magnetic_order_without_4f_moments": "none"}, "notes_on_the_results": {"notes": ["The plasma frequency is 1.97 eV in the ab plane and 4.20 along c, with a root mean square of 2.91. On their own k-mesh, these sums have 0.35 states per eV and atom at the Fermi level.", "The resistivity times λ is 47.4 × 10⁻¹⁶ Ω m² in the ab plane and 12.8 along c, with a harmonic mean of 25.0."]}, "run_times": {"this_property": ["Our DFT code, r²SCAN single point with band energies, 5 runs (38 atoms, 80 k-points): from 20 s (bands at 21 k-points) to 2.2 min (bands at 320 k-points) on 16 vCPUs (AMD EPYC), summing to 5.4 min.", "BoltzTraP2, band interpolation and Boltzmann transport, 3 runs (38 atoms, 15 bands): from 3 s (21 irreducible k-points) to 5 s (106 irreducible k-points) on 4 vCPUs (Intel Xeon), summing to 11 s.", "Together these used 88 vCPU-minutes."]}}